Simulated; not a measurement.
{"formula": "Rb4NiF6", "space_group": "R-3c", "property": "band gap", "method": {"name": "HSE06, without phonons or spin–orbit coupling", "program": "dft", "known_error": "In our tests on 44 magnetic insulators of 3d metals, HSE06 missed the measured gap, mostly an edge of absorption, by 0.7 eV on average, and was usually too wide."}, "notes": ["The least direct gap is taken within one spin.", "Excitations within a partly filled d shell can absorb light far below this gap.", "The remaining notes are on the crystal's structure and ground state.", "r²SCAN+U can choose the wrong magnetic order, or give one to a crystal that really has none."], "caution": "The crystal's structure or ground state is in some doubt; see the notes after the results.", "structure": {"cell": {"a": 10.398, "c": 13.215}, "sites": [["Rb", "6a", 0, 0, 0.25], ["Rb", "18e", 0.3649, 0, 0.25], ["Ni", "6b", 0, 0, 0], ["F", "36f", 0.0195, 0.1696, 0.4106]], "relaxed_in": "r²SCAN+U (U = 2.4 eV on Ni)", "starting_structure": "a calculated one from the Alexandria database"}, "values": {"band_gap_eV": 6.05, "gap_type": "between opposite spins", "valence_top_at": "Γ", "conduction_bottom_at": "Γ", "least_direct_gap_eV": 6.08, "least_direct_gap_at": "Γ", "sizes_of_the_largest_moments_within_atomic_spheres_μB": {"Ni": 1.76}}, "ground_state": {"method": "r²SCAN+U", "program": "dft", "energy_above_hull_meV_per_atom": 16, "band_gap_eV": 5.24, "magnetic_order": "ferromagnetic", "kind_of_order_is_decided_in_this_method": false}, "notes_on_the_results": {"notes": ["The valence top is in the minority spin, and the conduction bottom in the other.", "The remaining notes are on the crystal's structure and ground state.", "The magnetic order is undecided, since the lowest states are too close to rank with confidence.", "The gap depends on the order: in r²SCAN+U and on the same k-points, another state, with opposed spins and no net moment, has a gap that is 0.06 eV wider."]}, "run_times": {"this_property": ["HSE06 single point with band energies (22 atoms, 3×3×3 k-mesh, bands at 4 k-points, spin-polarised): 2.4 min on 16 vCPUs (Intel Xeon)."]}}